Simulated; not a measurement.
{"formula": "V3Mn2Al", "space_group": "P4mm", "property": "magnetic moments under pressure", "method": {"name": "r²SCAN, from cells of slightly less and more volume with the shape and atoms relaxed, at 0 K", "program": "dft", "known_error": "In our tests of r²SCAN on three strongly magnetic metals, the net moment's fall with pressure was within 12% of the measured one in two of them, but three times too small in YFe₂, and in 29 crystals whose d ln m/d ln V was 1 or more, another meta-GGA found no magnetic order in half, and typically differed by a factor of two in the rest."}, "notes": ["r²SCAN can give V, Cr or Mn moments that are too large, or that the real metal lacks, and may then make it far too soft. In one test, on ten metals in which a third or more of the atoms were of those elements and had at least 1 μB, three bulk moduli were 24 to 43% below the measured ones, and the rest within 18%.", "The remaining notes are on the crystal's structure and ground state.", "r²SCAN can give a metal moments that are too large, or that the real one lacks, and can choose the wrong order.", "r²SCAN's large moments on V made several metals' volumes over 5% too large in our tests."], "caution": "Some of these results are doubtful; see the notes after them.", "structure": {"cell": {"a": 3.009, "c": 8.941}, "sites": [["V", "1a", 0, 0, 0], ["V", "1a", 0, 0, 0.3219], ["V", "1b", 0.5, 0.5, 0.4929], ["Mn", "1a", 0, 0, 0.6462], ["Mn", "1b", 0.5, 0.5, 0.1555], ["Al", "1b", 0.5, 0.5, 0.8186]], "relaxed_in": "r²SCAN", "starting_structure": "a calculated one from the Open Quantum Materials Database"}, "values": {"log_moment_slope_with_log_volume": 2.58, "hydrostatic_bulk_modulus_GPa": 83.7}, "ground_state": {"method": "r²SCAN", "program": "dft", "energy_above_hull_meV_per_atom": 82, "magnetic_order": "ferrimagnetic"}, "notes_on_the_results": {"notes": ["With 2% less and more volume (steps of 0.02 in ln V), and the shape and atoms relaxed, in the same magnetic order, the pressure changes by +1.68 and −1.67 GPa, which is a bulk modulus of 83.7 GPa. Each 1% of volume changes a by 0.40% and c by 0.21%.", "The integral of the spin density's size, which is 1.88 μB per atom, changes by −5.55% when squeezed and by +4.78% when stretched, so d ln m/d ln V is 2.58. The net moment changes by −0.034 and +0.052 μB per formula unit.", "Its elastic constants didn't settle whether the structure is mechanically stable, and these results are for it with its symmetry kept."]}, "run_times": {"this_property": ["r²SCAN relaxation in a fixed cell, 5 runs (6 atoms, 1,024 k-points, spin-polarised): from 18 s to 53 s (both of those: 4 steps) on 16 vCPUs, summing to 2.5 min."]}}